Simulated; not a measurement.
{"title": "On LiF(100), Al(CH₃)₃ hands one CH₃ to one Li atom, and leaves with one of the surface's halogen atoms", "sort": "barrier of a ligand exchange", "process": "A model of a step in thermal atomic layer etching. Materials and reagents are varied systematically, so this pair needn't be a known or workable etch.", "equation": "F* + Al(CH₃)₃ → CH₃* + AlF(CH₃)₂", "notation": "A star marks what is bound to the surface. Each gas is the one written molecule, though some would condense or form dimers, as those of Al and Ga do strongly.", "surface": "LiF(100). The reacting atom is one of the top Li atoms, chosen for its low coordination. It starts with 5 F as neighbours, of which no F is terminal. Only paths that hand the ligand to that atom were searched.", "series": [{"series": "On fluorides and fluorinated surfaces, Al(CH₃)₃ hands one CH₃ to a metal atom, and leaves with one of the surface's halogen atoms", "what_changes": "the surface", "here": "LiF(100)"}, {"series": "On LiF(100), a reagent hands one CH₃ to one Li atom, and leaves with one of the surface's halogen atoms", "what_changes": "the reagent", "here": "Al(CH₃)₃"}, {"series": "On LiF(100), M(CH₃)₃ hands one CH₃ to one Li atom, and leaves with one of the surface's halogen atoms", "what_changes": "the central atom M", "here": "Al"}, {"series": "On LiF(100), a compound of Al hands one CH₃ to one Li atom, and leaves with one of the surface's halogen atoms", "what_changes": "the ligands that stay", "here": "Al(CH₃)₃"}, {"series": "On LiF(100), Al(CH₃)₂L hands one L to one Li atom, and leaves with one of the surface's halogen atoms", "what_changes": "the ligand L", "here": "CH₃"}, {"series": "On LiF(100), AlL₃ hands one L to one Li atom, and leaves with one of the surface's halogen atoms", "what_changes": "the ligand L", "here": "CH₃"}], "method": {"slab": "The slab was cut from the crystal, at r²SCAN+rVV10's lattice, as a stoichiometric and nonpolar one whose ending the learned potential PET-MAD chose. Both its sides were relaxed in r²SCAN+rVV10 before its lowest atoms were held. For this record DFT relaxed all but the 60 held atoms of the slab's 150 (Li₇₅F₇₅), in a periodic cell of 11.58 by 11.58 Å at 118° (1.18 nm²) that is 25 Å high.", "dft": "Plane-wave PAW DFT, with a cutoff of 570 eV (around which the plane waves fade out), the Γ point alone, Gaussian smearing of 0.02 eV and a dipole correction. Each gas is one molecule in a box, at the same cutoff. Structures were converged on r²SCAN+rVV10's own forces, to 0.03 eV/Å unless a doubt says otherwise, by our optimiser, in which a learned potential only chooses the next point. Each energy is then a single point with a search for lower electronic states, magnetic ones included. The values in HSE06-D3(BJ), rev-vdW-DF2, RPBE and ωB97M-V are such single points on r²SCAN+rVV10's structures, and not those methods' own minima or saddles. RPBE has no dispersion term, so can put a state that dispersion binds, as it does a large adsorbed molecule, far too high. The values on a finer k-mesh are single points on the same structures.", "search": "Paths were searched with the potential PET-MAD (PET-MAD-S 1.6, learned from r²SCAN without spin), with D3(BJ) added. From 48 choices of reacting atoms it relaxed 160 poses with the bonds half made, tried to climb from 22 of them to saddles, and drove the bonds from 20 other starts, and found 18 paths, repeats included. The choices were of these sorts: Al goes to a bridging F of the same Li atom; Al goes to a bridging F that isn't bonded to that Li atom. 2 of the lowest paths were then tried in DFT. The record gives one that runs downhill from the gas if there is one, and otherwise the lowest, preferring those without side reactions. A lower path, or another reaction altogether, may exist. Any barrier between the gas and the path's start wasn't searched for in DFT. Where a path's products lie above its saddle, it was ranked mostly by their energy in the potential. The potential also searched for deeper bound states, from about 30 starts in which the ligand had already passed. By the potential, none was deep enough for its rise to the products to exceed the path's largest.", "warnings": "The optimiser's points go through the program's interface for dynamics, which can warn of a trajectory's energy whenever the search jumps to an unrelated structure. A real change of electronic state at a given structure shows against its single point, and is then listed as a doubt."}, "known_errors": ["This sort missed our check against the temperatures at which chlorosilanes begin to exchange Cl for F on fluoride powders, which tests only an order. Over 14 cases, the path's highest point over the free reagent in r²SCAN+rVV10 put 16 of 22 like pairs (73%) in the measured order, where the mark was 75% and chance gives 50%. No other reagent or sort of surface was tested. Si(CH₃)₄, which doesn't react, lay above SiCl₄ on 5 of the 5 fluorides that have both values, where the mark was 5 of 6. No single step's measured barrier was found.", "A search with twice the effort and another seed led DFT to a highest saddle or a product over 0.1 eV lower in 8 of 28 repeated cases (by up to 1.19 eV), and to another sort of outcome in 3. On bare oxides alone, it found a lower one in 4 of 7. A finer k-mesh changed 14 cases' energies by 0.003 eV on average (0.4% of their mean size), and by at most 0.01.", "Molecules and crystals passed our check of the changes between like cases, against measured or tabulated enthalpies, which include the vibrations that these energies lack. r²SCAN+rVV10's mean errors, with their shares of the enthalpies' mean size, were 0.17 eV (5%) for 19 sublimations of halides, 0.10 eV (9%) for 13 gaseous dimers and adducts, 0.31 eV (33%) for 9 gas reactions that each exchange two to four F for Cl (half of it from InF₃ alone) and 0.33 eV (35%) for 4 reactions that form gaseous acetylacetonates. In the first two groups its values mostly lie above the enthalpies. On r²SCAN+rVV10's structures the four shares were 4, 8, 50 and 52% in HSE06-D3(BJ); 11, 10, 39 and 46% in rev-vdW-DF2; 43, 42, 41 and 53% in RPBE; 4, 5, 35 and 24% in ωB97M-V.", "Energies are electronic ones, extrapolated to no smearing, with no zero-point, thermal or entropy terms and no spin–orbit coupling. They hold for this slab and coverage, and the slab's size wasn't varied for this case."], "doubts": ["Some of these results are doubtful; see the notes after them."], "reacting_bonds": {"site_and_mechanism": "Al goes to a bridging F that isn't bonded to that Li atom", "bonds_to_form": ["C160–Li52", "Al151–F121"], "bonds_to_break": ["Al151–C160"], "bonds_free_to_break_or_stay": ["F121–Li46", "F121–Li47", "F121–Li48", "F121–Li49", "F121–Li53"]}, "outcome": "No saddle was found. The atoms were dragged into the product's bonding, and fell out of it when they were let go. So as far as it was followed, the step needs only the rise to the products apart. The rest of the way to the gas wasn't calculated.", "values": [{"quantity": "rise with no saddle", "definition": "The energy of the products apart less that of the path's start. r²SCAN+rVV10 found no saddle on the way. The other methods didn't test for one.", "eV": {"r²SCAN+rVV10": 2.71, "HSE06-D3(BJ)": 2.83, "rev-vdW-DF2": 2.44, "RPBE": 1.73, "ωB97M-V": 2.6, "r²SCAN+rVV10 on a finer k-mesh": 2.71}, "agreement": "The slab's 4 methods with dispersion span 0.39 eV, or 14% of r²SCAN+rVV10's value."}, {"quantity": "adsorption energy", "definition": "The energy of the path's start less that of the reactants apart. It's negative where the gas binds. That state is a chemically bound adduct, with Al151–F121 formed. Only places near the reacting sites were searched.", "eV": {"r²SCAN+rVV10": -1.23, "HSE06-D3(BJ)": -1.41, "rev-vdW-DF2": -0.97, "RPBE": -0.18, "ωB97M-V": -1.15, "r²SCAN+rVV10 on a finer k-mesh": -1.23}, "agreement": "The slab's 4 methods with dispersion agree on the sign, and span 0.44 eV, or 36% of r²SCAN+rVV10's value. RPBE, without dispersion, has the same sign as r²SCAN+rVV10."}, {"quantity": "reaction energy", "definition": "The energy of the products apart less that of the reactants apart. It's negative where the step releases energy. The surface after was relaxed from this path's end, and may not be in its lowest form.", "eV": {"r²SCAN+rVV10": 1.48, "HSE06-D3(BJ)": 1.42, "rev-vdW-DF2": 1.48, "RPBE": 1.55, "ωB97M-V": 1.45, "r²SCAN+rVV10 on a finer k-mesh": 1.48}, "agreement": "The slab's 4 methods with dispersion agree on the sign, and span 0.06 eV, or 4% of r²SCAN+rVV10's value. RPBE, without dispersion, has the same sign as r²SCAN+rVV10."}], "notes": ["Once the gas had left, the ligand moved to another atom, from Li52 to Li46, Li47, Li49 and Li53."], "states": {"about": "All of these are r²SCAN+rVV10's, unless a key names another method. An atom's number is its place in the cell, and a bonded neighbour is any atom within about 1.3 times the sum of the covalent radii, which at a saddle can be a mere contact. Energies count from the surface before the step, with any arriving gas far away. Stiff vibrations are the harmonic ones above 1300 cm⁻¹, of the atoms around the reacting bonds alone. A slab's gap and edges are those of the whole thin slab at its k-points, surface states and underside included, so they aren't the material's own. Where a molecule has no bound empty level, its LUMO is a state of its box. The dipole is the whole cell's, and is positive where its positive end is on top.", "in_order": [{"state": "the surface before the step", "is": "a minimum", "lengths_Å": {"F121–Li46": 1.99, "F121–Li47": 1.98, "F121–Li48": 2.0, "F121–Li49": 1.99, "F121–Li53": 1.99}, "bonded_neighbours_Å": {"Li46": "F107 1.95, F124 1.98, F130 1.99, F121 1.99, F135 1.99", "Li47": "F106 1.95, F121 1.98, F130 1.99, F132 1.99, F127 1.99", "Li48": "F108 1.99, F109 1.99, F107 1.99, F106 1.99, F76 2.00, F121 2.00", "Li49": "F108 1.95, F127 1.99, F134 1.99, F121 1.99, F126 1.99", "Li52": "F110 1.95, F129 1.99, F124 1.99, F122 1.99, F123 1.99", "Li53": "F109 1.95, F124 1.99, F126 1.99, F121 1.99, F123 1.99", "F121": "Li47 1.98, Li49 1.99, Li46 1.99, Li53 1.99, Li48 2.00"}, "bader_charges_e": {"Li46": 0.92, "Li47": 0.92, "Li48": 0.91, "Li49": 0.92, "Li52": 0.92, "Li53": 0.92, "F121": -0.91}, "gap_eV": {"r²SCAN+rVV10": 7.77, "HSE06-D3(BJ)": 8.75}, "band_edges_from_the_vacuum_eV": {"r²SCAN+rVV10": {"highest_filled": -8.18, "lowest_empty": -0.41}, "HSE06-D3(BJ)": {"highest_filled": -9.27, "lowest_empty": -0.53}}, "dipole_e_Å": -0.02}, {"state": "the arriving gas", "is": "a molecule of AlC₃H₉", "lengths_Å": {"Al151–C160": 1.95}, "stiff_vibrations_per_cm": [1442, 1446, 3008, 3069, 3098], "bonded_neighbours_Å": {"Al151": "C152 1.95, C156 1.95, C160 1.95", "C160": "H163 1.09, H161 1.09, H162 1.10, Al151 1.95"}, "bader_charges_e": {"Al151": 2.35, "C160": -0.75}, "homo_lumo_gap_eV": {"r²SCAN+rVV10": 5.76, "HSE06-D3(BJ)": 6.42}}, {"state": "the path's start", "is": "a minimum", "energy_eV": -1.23, "lengths_Å": {"C160–Li52": 3.95, "Al151–F121": 1.88, "Al151–C160": 1.98, "F121–Li46": 2.15, "F121–Li47": 2.13, "F121–Li48": 2.47, "F121–Li49": 2.13, "F121–Li53": 2.13}, "stiff_vibrations_per_cm": [1437, 1454, 2990, 3047, 3068], "bonded_neighbours_Å": {"Li46": "F135 1.90, F107 1.95, F124 1.98, F130 1.98, F121 2.15", "Li47": "F132 1.90, F130 1.99, F127 2.00, F106 2.01, F121 2.13", "Li48": "F76 1.91, F108 1.95, F106 1.96, F109 1.97, F107 1.97, F121 2.47", "Li49": "F134 1.89, F126 2.00, F127 2.01, F108 2.03, F121 2.13, C156 2.56", "Li52": "F110 1.97, F122 1.97, F129 1.98, F123 1.99, F124 2.00", "Li53": "F123 1.90, F109 1.98, F124 1.98, F126 2.00, F121 2.13", "F121": "Al151 1.88, Li47 2.13, Li53 2.13, Li49 2.13, Li46 2.15, Li48 2.47", "Al151": "F121 1.88, C160 1.98, C152 1.98, C156 1.98", "C160": "H163 1.09, H162 1.10, H161 1.10, Al151 1.98"}, "bader_charges_e": {"Li46": 0.92, "Li47": 0.92, "Li48": 0.91, "Li49": 0.91, "Li52": 0.92, "Li53": 0.92, "F121": -0.95, "Al151": 2.42, "C160": -0.71, "sum over the atoms from the gas": 0.01}, "gap_eV": {"r²SCAN+rVV10": 5.14, "HSE06-D3(BJ)": 5.63}, "dipole_e_Å": -0.48, "other_bonds_since_the_reactants": "Li49–C156 formed"}, {"state": "the path's end", "is": "no minimum, but the point to which the atoms were dragged", "energy_eV": 0.23, "lengths_Å": {"C160–Li52": 2.35, "Al151–F121": 1.82, "Al151–C160": 2.62, "F121–Li46": 2.16, "F121–Li47": 2.29, "F121–Li48": 2.64, "F121–Li49": 2.22, "F121–Li53": 2.13}, "other_bonds_since_the_reactants": "Li52–H161 and Li52–H163 formed, and Li52–F110 parted"}, {"state": "the surface after the step", "is": "a minimum", "lengths_Å": {"C160–Li52": 4.57}, "stiff_vibrations_per_cm": [1446, 1521, 2916, 2955, 2966], "bonded_neighbours_Å": {"Li46": "F135 1.95, F107 1.97, F124 1.99, F130 2.04, H163 2.04, C160 2.32", "Li47": "F132 1.95, F106 1.98, F130 2.01, F127 2.02, C160 2.34", "Li48": "F76 1.92, F109 1.96, F106 1.96, F107 1.96, F108 1.96", "Li49": "F134 1.95, F108 1.97, F126 1.99, F127 2.03, H162 2.10, C160 2.34", "Li52": "F110 1.96, F124 1.96, F129 1.98, F122 1.99, F123 1.99", "Li53": "F123 1.95, F109 1.97, F126 2.02, F124 2.02, H161 2.01, C160 2.30", "C160": "H161 1.10, H163 1.11, H162 1.11, Li53 2.30, Li46 2.32, Li49 2.34, Li47 2.34"}, "bader_charges_e": {"Li46": 0.91, "Li47": 0.91, "Li48": 0.91, "Li49": 0.91, "Li52": 0.92, "Li53": 0.91, "C160": -0.63}, "gap_eV": {"r²SCAN+rVV10": 4.59, "HSE06-D3(BJ)": 5.07}, "band_edges_from_the_vacuum_eV": {"r²SCAN+rVV10": {"highest_filled": -5.26, "lowest_empty": -0.67}, "HSE06-D3(BJ)": {"highest_filled": -5.85, "lowest_empty": -0.78}}, "dipole_e_Å": -0.19, "other_bonds_since_the_reactants": "Li46–C160, Li46–H163, Li47–C160, Li49–C160, Li49–H162, Li53–C160 and Li53–H161 formed"}, {"state": "the leaving gas", "is": "a molecule of AlC₂H₆F", "lengths_Å": {"Al151–F121": 1.66}, "bonded_neighbours_Å": {"F121": "Al151 1.66", "Al151": "F121 1.66, C156 1.94, C152 1.94"}, "bader_charges_e": {"F121": -0.89, "Al151": 2.41}, "homo_lumo_gap_eV": {"r²SCAN+rVV10": 6.15, "HSE06-D3(BJ)": 6.7}}]}, "structures": {"about": "Positions in Å of the reacting groups and the atoms that hold them, with the vacuum along +z. The minima and saddles are r²SCAN+rVV10's. The slab is periodic in its plane, so two bonded atoms may be printed a cell apart.", "the path's start": "Li46 9.25 3.84 13.95; Li47 9.99 0.98 14.02; Li48 8.17 2.03 11.90; Li49 7.08 0.23 14.04; Li52 5.79 5.81 13.94; Li53 6.39 3.13 13.99; F76 8.18 2.04 9.99; F106 9.86 1.04 12.02; F107 9.18 3.72 12.00; F108 7.17 0.36 12.02; F109 6.50 3.05 12.01; F110 5.79 5.79 11.97; F121 8.17 2.03 14.38; F122 6.81 7.49 13.98; F123 4.76 4.10 13.98; F124 7.51 4.77 13.94; F126 5.45 1.38 13.97; F127 8.87 -0.68 13.98; F129 4.09 6.82 13.98; F130 10.90 2.74 13.95; F132 11.61 -0.01 13.97; F134 6.11 -1.40 13.95; F135 10.23 5.47 13.98; Al151 8.12 1.85 16.24; C152 10.02 1.55 16.71; H153 10.51 0.68 16.25; H154 10.67 2.41 16.55; H155 10.05 1.35 17.79; C156 6.97 0.27 16.60; H157 7.00 0.17 17.69; H158 5.92 0.38 16.34; H159 7.32 -0.70 16.22; C160 7.31 3.56 16.81; H161 6.31 3.75 16.40; H162 7.18 3.54 17.89; H163 7.92 4.44 16.59", "the surface after the step": "Li46 9.20 3.80 13.98; Li47 9.92 1.00 13.99; Li48 8.18 2.05 11.91; Li49 7.12 0.31 13.98; Li52 5.79 5.80 13.93; Li53 6.44 3.09 13.97; F76 8.18 2.04 9.99; F106 9.86 1.04 12.01; F107 9.19 3.73 12.00; F108 7.17 0.36 12.01; F109 6.50 3.05 12.00; F110 5.79 5.79 11.97; F122 6.81 7.51 13.98; F123 4.77 4.09 13.99; F124 7.49 4.81 13.96; F126 5.42 1.35 13.96; F127 8.87 -0.72 13.96; F129 4.09 6.80 13.98; F130 10.94 2.73 13.96; F132 11.59 0.00 13.99; F134 6.13 -1.37 13.99; F135 10.23 5.46 13.99; C160 8.16 2.07 15.11; H161 7.29 2.45 15.67; H162 8.27 1.06 15.57; H163 8.99 2.60 15.62"}, "notes_on_the_results": {"doubts": ["Another proposed path, which might be lower, came to nothing in DFT. The path has a hump, at which no saddle was found.", "The path was followed only to where the leaving halogen is still bonded to the surface, so a saddle may follow, and the rise may be larger."]}, "run_times": ["search for a molecule's low forms with the learned potential OrbMol-v2, 2 runs (10 to 13 atoms): 18 s each on 8 vCPUs (AMD EPYC).", "search for the step's paths with the learned potential PET-MAD and D3(BJ) (163 atoms): 3,977 s on 16 vCPUs (AMD EPYC).", "r²SCAN+rVV10 relaxation, with the learned potential PET-MAD choosing the steps, 7 runs (150 to 163 atoms): 24 to 231 s each on 16 vCPUs (AMD EPYC, Intel Xeon).", "r²SCAN+rVV10 single point, with a search for lower electronic states, 12 runs (150 to 163 atoms): 33 to 374 s each on 16 vCPUs (AMD EPYC, AMD EPYC 9755, Intel Xeon).", "r²SCAN+rVV10 relaxation of a molecule in the DFT code, with the learned potential PET-MAD choosing the steps, 3 runs (10 to 13 atoms): 21 to 46 s each on 8 vCPUs (AMD EPYC).", "r²SCAN+rVV10 single point of a molecule in the DFT code, with a search for lower electronic states, 9 runs (10 to 13 atoms): 26 to 139 s each on 8 vCPUs (AMD EPYC, Intel Xeon).", "r²SCAN+rVV10 search for saddles and their ends in the DFT code, with the learned potential PET-MAD choosing the steps (163 atoms): 1,730 s on 16 vCPUs (AMD EPYC).", "rev-vdW-DF2 single point of a molecule in the DFT code, with a search for lower electronic states, 4 runs (10 to 13 atoms): 19 to 33 s each on 8 vCPUs (AMD EPYC).", "RPBE single point of a molecule in the DFT code, with a search for lower electronic states, 4 runs (10 to 13 atoms): 11 to 19 s each on 8 vCPUs (AMD EPYC).", "HSE06-D3(BJ) single point of a molecule in the DFT code, with a search for lower electronic states, 4 runs (10 to 13 atoms): 29 to 59 s each on 8 vCPUs (AMD EPYC).", "ωB97M-V single point of a molecule in the DFT code, with a search for lower electronic states, 2 runs (10 to 13 atoms): 118 to 208 s each on 8 vCPUs (AMD EPYC, Intel Xeon).", "rev-vdW-DF2 single point, with a search for lower electronic states, 3 runs (150 to 153 atoms): 28 to 48 s each on 16 vCPUs (AMD EPYC).", "RPBE single point, with a search for lower electronic states, 3 runs (150 to 153 atoms): 17 to 47 s each on 16 vCPUs (AMD EPYC, Intel Xeon 6975P-C).", "HSE06-D3(BJ) single point, with a search for lower electronic states (150 atoms): 15 s on one H100.", "ωB97M-V single point, with a search for lower electronic states (150 atoms): 19 s on one H100.", "rev-vdW-DF2 single points on 2 structures in the DFT code, with a search for lower electronic states (163 atoms): 351 s on 16 vCPUs (Intel Xeon).", "RPBE single points on 2 structures in the DFT code, with a search for lower electronic states (163 atoms): 115 s on 16 vCPUs (Intel Xeon).", "HSE06-D3(BJ) single points on 2 structures in the DFT code, with a search for lower electronic states (163 atoms): 32 s on one H100.", "ωB97M-V single points on 2 structures in the DFT code, with a search for lower electronic states (163 atoms): 46 s on one H100.", "r²SCAN+rVV10 single points on 2 structures in the DFT code, with a search for lower electronic states (163 atoms): 272 s on 16 vCPUs (AMD EPYC).", "r²SCAN+rVV10 force constants by finite differences in the DFT code, 3 runs (150 to 163 atoms): 624 to 747 s each on 16 vCPUs (AMD EPYC, Intel Xeon).", "r²SCAN+rVV10 force constants by finite differences in the DFT code, 2 runs (10 to 13 atoms): 75 to 314 s each on 8 vCPUs (AMD EPYC, Intel Xeon).", "search for bound states with the learned potential PET-MAD and D3(BJ) (163 atoms): 285 s on 16 vCPUs (Intel Xeon).", "HSE06-D3(BJ) single point, with a search for lower electronic states (150 atoms): 21 s on one H200.", "ωB97M-V single point, with a search for lower electronic states (150 atoms): 25 s on one H200.", "search for low forms with the learned potential PET-MAD and D3(BJ) (153 atoms): 1,147 s on 16 vCPUs (Intel Xeon).", "HSE06-D3(BJ) single point, with a search for lower electronic states (153 atoms): 600 s on 16 vCPUs (Intel Xeon).", "ωB97M-V single point, with a search for lower electronic states (153 atoms): 448 s on 16 vCPUs (AMD EPYC).", "r²SCAN+rVV10 relaxation of a molecule in the DFT code, with the learned potential OrbMol-v2 choosing the steps, 2 runs (10 to 13 atoms): 20 to 28 s each on 16 vCPUs (AMD EPYC).", "a run of the DFT code that needed more memory, 2 runs (10 to 13 atoms): 31 to 49 s each on 8 vCPUs (AMD EPYC).", "ωB97M-V single point of a molecule in the DFT code, with a search for lower electronic states, 2 runs (10 to 13 atoms): 19 s each on one H200."]}